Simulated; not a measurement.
{"formula": "Mo2O4(P2O7)", "space_group": "Pnma", "property": "point defect", "of": {"defect": "interstitial O"}, "method": {"name": "r²SCAN supercell at one k-point, searched from several starting structures in PBEsol, corrected for its size, and set against HSE06's band edges", "program": "VASP 6.6.1, with our DFT code for the band edges and the permittivity, and pydefect 0.10.1 for the correction"}, "notes": ["Charges from +2 to −2 were calculated, in a supercell of 120 atoms whose images lie 12.4 Å apart. There, at one mean-value k-point, away from Γ, VASP relaxed 18 defect structures with PBEsol, and then, with r²SCAN, the best at each charge that the defect held. A relaxation stops, often at its first step in the second functional, once it is predicted to gain under 4 meV more in the first or 8 meV in the second, and that gain is counted. One that runs out of steps may have up to 50 meV left. The size correction (after Kumagai and Oba) uses a static permittivity of 5.9 to 10.5 by axis.", "Each charge's spin was chosen at a k-point that splits degenerate levels, and in PBEsol unless another came close there, so a higher one may be the true one. Only its likeliest places were calculated, so a lower one may have been missed. Only the nearest neighbours are listed, so longer bonds may be left out.", "The remaining notes are on the crystal's structure and ground state.", "A real form can lie above another if it is made at high pressure or temperature. DFT can also misrank two forms, as r²SCAN puts rutile above anatase, and hcp Co above bcc.", "In a wide-gap oxide of Ti, V, Nb, Ta, Mo or W, the gap in r²SCAN is typically 0 to 15% below the measured edge of absorption, by our tests."], "caution": "Some of these results are doubtful; see the notes after them.", "structure": {"cell": {"a": 12.681, "b": 6.315, "c": 10.621}, "sites": [["Mo", "4c", -0.0005, 0.25, 0.2231], ["Mo", "4c", 0.2498, 0.25, 0.4778], ["P", "4c", 0.0306, 0.25, 0.6883], ["P", "4c", 0.3436, 0.25, 0.9861], ["O", "4c", 0.046, 0.25, 0.0758], ["O", "4c", 0.107, 0.25, 0.5806], ["O", "4c", 0.112, 0.25, 0.3145], ["O", "4c", 0.3299, 0.25, 0.6019], ["O", "4c", 0.3363, 0.25, 0.3516], ["O", "4c", 0.4101, 0.25, 0.1006], ["O", "4c", 0.414, 0.25, 0.8633], ["O", "8d", 0.037, 0.0547, 0.7719], ["O", "8d", 0.2265, 0.5558, 0.4703]], "relaxed_in": "r²SCAN", "starting_structure": "a measured one from the Crystallography Open Database"}, "values": {"stable_charges": null, "transition_levels": null, "formation_energy_with_fermi_level_at_valence_band_top_eV": null, "formation_energy_with_fermi_level_in_mid_gap_eV": null}, "ground_state": {"method": "r²SCAN", "program": "our DFT code", "energy_above_hull_meV_per_atom": 17, "magnetic_order": "none"}, "notes_on_the_results": {"notes": ["The band edges are HSE06's, by our DFT code, 4.2 eV apart. Aligned by the mean electrostatic potential, HSE06's valence-band top lies 0.76 eV below r²SCAN's, and its conduction-band bottom 0.35 eV above r²SCAN's, whose gap is 3.10 eV with the supercell's settings. Unless it is said below, a deep level stays put while those edges move, so its depth changes by that edge's shift.", "The defect's levels aren't settled, since at a charge of −2 a run didn't finish or didn't settle.", "The study goes on without counting those runs of the defect, so none of the numbers below is settled. As the Fermi level rises through the gap, the defect's charge goes from +2 to +1, then 0, then −2. (+2/+1) lies 1.73 eV above the valence-band top and 2.49 eV below the conduction-band bottom. (+1/0) lies 2.01 eV above the valence-band top and 2.21 eV below the conduction-band bottom. (0/−2) lies 3.84 eV above the valence-band top and 0.37 eV below the conduction-band bottom. It takes more than one electron at once (negative U), and there the charge −1 lies 1.18 eV higher.", "At a charge of −2, it has 2 P at 1.69 Å. At a charge of 0, it has 1 O at 1.45 Å. At a charge of +1, with one unpaired electron and 89% of the atoms' spin on two O, it has 1 O at 1.30 Å. At a charge of +2, with two unpaired electrons and 96% of the atoms' spin on two O, it has 1 O at 1.22 Å, and one Mo atom has moved 0.7 Å away from it.", "Formation energy, not settled: 2.12 eV with the Fermi level in mid-gap (−1.62 eV at the valence-band top and 1.37 eV at the conduction-band bottom), under the conditions of growth that favour the defect most, with a chemical potential, counted from the element at 0 K, of −1.10 eV for O, in equilibrium with solid Mo₃O₆(P₂O₇) (structure by analogy) and solid Mo₂O₂(PO₄)(P₂O₇) from the Materials Project. Where the energy is below zero, the defect would form until it had moved the Fermi level.", "At a charge of +1 the defect can capture an electron from the conduction-band bottom, which frees 2.21 eV. Its luminescence isn't settled, since its levels aren't, so these numbers are only for information. The atoms then move, by 2.8 amu^½ Å in mass-weighted distance, and give 1.33 eV to phonons, so the emission peaks at 0.88 eV. Of that relaxation, 0.28 eV is the correction for the cell's size, mostly for the ions' polarisation beyond it. The motion and its forces are only those within the cell. By the forces that set off that motion, the phonons' mean energy is 77 meV, and so the Huang–Rhys factor is 17. That makes the band 0.75 eV wide at half its height in the cold, and 0.79 eV at 300 K. The two states' parabolas cross 0.15 eV up, which is the classical barrier to capture without light. Any error in HSE06's gap passes into these energies.", "At a charge of −2 at least one starting structure didn't settle, or rearranged the whole cell, and is left out.", "The remaining notes are on the crystal's structure and ground state.", "The crystal lies 17 meV per atom above another structure of this formula, one built by analogy with a form of W₂P₂O₁₁, in space group Pnma too but with its atoms arranged differently."], "on_the_method": {"known_error": "This sort of defect wasn't checked systematically, but donors' levels deeper than 0.1 eV were 0.4 eV from measured ones on average, and anion vacancies' 0.6 eV; formation energies were 0.5 eV off for Schottky and Frenkel pairs, nearly all in halides, and a like calculation of neutral oxygen vacancies was 0.8 eV off."}}, "run_times": {"this_property": ["Our DFT code, r²SCAN single point (60 atoms, 12 k-points): 30 s on 4 vCPUs (AMD EPYC).", "Our DFT code, HSE06 single point with band energies (60 atoms, 12 k-points, bands at 2 k-points): 5.6 min on 32 vCPUs (AMD EPYC).", "Our DFT code, r²SCAN single point with band energies (60 atoms, 45 k-points, bands at 4 k-points): 19 s on 16 vCPUs (AMD EPYC).", "Our DFT code, r²SCAN DFPT Γ-point phonons, permittivity and Born charges with their ground state (60 atoms, 12 k-points, further k-points of its own for the field's response): 3.7 min on 16 vCPUs (AMD EPYC).", "pydefect, finite-size charge corrections, 17 runs: 3 s each on 4 vCPUs (AMD EPYC), summing to 51 s.", "Its runs, timed or not, include those on the perfect crystal, and any on an element, but not those behind its hull of competing phases."]}}